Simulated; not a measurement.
{"property": "hyperfine couplings of a paramagnetic defect, as ESR and ENDOR would see them", "host": "wurtzite AlN", "formula": "AlN", "defect": "Ca on a site of Al next to Mg on a site of Al", "symbol": "Ca_Al–Mg_Al", "charge": -1, "spin_S": "1/2", "method": "Every coupling is calculated by DFT, and not measured, in the plane-wave PAW program VASP 6.6.1 (a patched build), with the tensors as in Szász, Hornos, Marsman and Gali (Phys. Rev. B 88, 075202). Each is under its method's name: the screened hybrid HSE06; DD-PBE0, an unscreened hybrid with a share of 1/ε∞ = 0.236 of exact exchange (with ε∞ from r²SCAN in our DFT code); the meta-GGA r²SCAN; or the GGA PBEsol. With less exact exchange a trapped carrier tends to spread further. The cell has 160 sites, on r²SCAN's lattice from our DFT code, with the Γ point alone, a cutoff of 405 eV and the PAW files Al_GW, Ca_sv_GW, Mg_pv and N. The starting structure and the spin came from an earlier search over sites, shapes and spins, in r²SCAN and HSE06 in our DFT code. HSE06 relaxed it at that spin, aiming at forces under 0.05 eV/Å. Each method was then made self-consistent at that one structure and spin, from HSE06's orbitals. To show the one k-point's error, which is probably smaller in the hybrids, PBEsol was also run on a 2×2×2 Monkhorst–Pack mesh. The contact term includes VASP's perturbative term for the core's polarisation at N, which VASP finds with a GGA's potential in every method. It leaves out the frozen core's polarisation at Al, Ca and Mg. The calculation is scalar-relativistic, with no spin–orbit coupling, and so has no g shift and no orbital term. It has no vibrations either. Nuclear spins, moments and abundances are from EasySpin's table, after Stone (IAEA INDC(NDS)-0658 and 0650).", "lab_check": "For nuclei other than transition-metal guests' own, the method passed its check against 73 measured couplings of 45 centres: HSE06's median error in a coupling's size was 7%, with 65 within 30%. DD-PBE0's was 7%, r²SCAN's 10% and PBEsol's 19%. HSE06's median error in 16 measured quadrupole couplings' sizes was 8%, and 58 of 71 centres had the point group of their source's model. Signs weren't checked, and many of the measured values were read from abstracts or from others' tables. Another 8 measured centres have no finished calculation.", "known_error": "In tests in HSE06 on a few centres, the largest coupling of the atom with the most spin changed by up to 7% in a cell twice as large (5 centres, in SiC, AlN, Si₃N₄ and HfO₂), by up to 3% with a higher cutoff and finer grids (9 centres), and by under 1% when relaxed further (10). In the first two of those tests, weaker couplings changed by up to 11% and 6%. All of those were at the Γ point. For five more centres in smaller cells of InGaZnO₄, In₂O₃ and ZnO, three of them at a mean-value point, the higher cutoff and finer grids changed none by over 4%. In narrower gaps the spin reaches further, and the errors are larger: for Se⁺ in Si, in PBEsol, 512 sites on a mesh changed the nearest Si's coupling by about 20%, and a weaker one by over a factor of two. Each PAW file was tested on a few small radicals or free ions, against all-electron X2C in PySCF in the same functional, with the coupling's operator by our own code. Each isotope below has VASP's error in a for the worst test with s-like spin, and for the worst with pure p or d spin, whose a comes from polarisation alone, where there was such a test. Those errors are percentages of the all-electron HSE06 value, and a positive one lies on the side away from zero. With p or d spin, much of r²SCAN's and PBEsol's difference from HSE06 in a is this error in the core's treatment, so b and the atoms' spins compare the functionals more fairly. The field gradients weren't tested in that way. Quadrupole couplings of B, Zn, Ga, Ge and In may be somewhat off. Searching 61 defects again, with three times the random moves, found a lower state at 7 of their 183 stable charges (4%).", "definitions": "Couplings are for H = S·A·I, with the state's whole spin S, and include the sign of the isotope's magnetic moment. The isotropic part a is the contact term. The axial part b is half of the dipolar principal value of largest size, so an axial tensor has a + 2b along its axis and a − b across it. At g = 2, 28.0 MHz splits a line by 1 mT. Vzz is the electric field gradient's principal value of largest size, and η is |Vxx − Vyy|/|Vzz|. In the methods other than HSE06, b and Vzz are from the principal values whose axes lie nearest to HSE06's. An atom's spin is the net spin, in electrons, of all the space that is nearer to it than to any other atom, so a vacancy's is shared among its neighbours. The parts by angular momentum are those within its PAW sphere, which misses much of a diffuse orbital and can take in some of a neighbour's. Places are in Å from the defect's middle. They and the axes are in the Cartesian frame of the primitive cell below. A small v is a vacancy.", "notes": ["The quadrupole coupling of Al may be somewhat too small, through its PAW file."], "structure_in_HSE06": {"in_words": "One Ca lies on a 4-fold site of Al, with 5 N at 2.18 to 2.89 Å. One Mg lies on a 4-fold site of Al, with 4 N at 2.00 to 2.08 Å. Those two atoms are 3.06 Å apart.", "atoms_as_element_x_y_z_spin": ["Ca -0.76 -0.44 1.25 0.05", "Mg 0.76 0.44 -1.25 0.00", "N 2.41 -0.57 -1.73 0.01", "N 0.72 2.38 -1.73 0.01", "N -0.96 -0.55 -1.63 0.00", "N 1.10 0.63 0.79 0.78", "N -2.62 0.56 0.73 0.01", "N -0.83 -2.56 0.72 0.01", "N -0.82 -0.47 3.51 0.00"]}, "spin_on_all_atoms_by_element": {"HSE06": {"Al": 0.0, "Ca": 0.05, "Mg": 0.0, "N": 0.95}, "DD-PBE0": {"Al": 0.0, "Ca": 0.05, "Mg": 0.0, "N": 0.95}, "r²SCAN": {"Al": 0.0, "Ca": 0.05, "Mg": 0.0, "N": 0.96}, "PBEsol": {"Al": 0.01, "Ca": 0.05, "Mg": 0.0, "N": 0.94}, "PBEsol on the mesh": {"Al": 0.01, "Ca": 0.05, "Mg": 0.0, "N": 0.94}}, "isotopes": {"⁴³Ca": {"I": "7/2", "γ/2π_MHz/T": -2.869, "Q_barn": -0.0408, "natural_abundance_percent": 0.135, "tests_on_radicals": {"with s-like spin": {"all_electron_a_in_HSE06_MHz": -299, "VASP's_error_percent": {"HSE06": 2, "r²SCAN": 3, "PBEsol": 3}}, "VASP's_error_in_b_in_HSE06_percent": -3}}, "²⁵Mg": {"I": "5/2", "γ/2π_MHz/T": -2.608, "Q_barn": 0.199, "natural_abundance_percent": 10.0, "tests_on_radicals": {"with s-like spin": {"all_electron_a_in_HSE06_MHz": -177, "VASP's_error_percent": {"HSE06": 0, "r²SCAN": -6, "PBEsol": 0}}, "VASP's_error_in_b_in_HSE06_percent": 1}}, "¹⁴N": {"I": "1", "γ/2π_MHz/T": 3.078, "Q_barn": 0.02044, "natural_abundance_percent": 99.632, "tests_on_radicals": {"with s-like spin": {"all_electron_a_in_HSE06_MHz": 127, "VASP's_error_percent": {"HSE06": 2, "r²SCAN": 13, "PBEsol": 5}}, "with pure p spin": {"all_electron_a_in_HSE06_MHz": 26.2, "VASP's_error_percent": {"HSE06": 6, "r²SCAN": 67, "PBEsol": 22}}, "VASP's_error_in_b_in_HSE06_percent": 3}}, "²⁷Al": {"I": "5/2", "γ/2π_MHz/T": 11.103, "Q_barn": 0.1466, "natural_abundance_percent": 100.0, "tests_on_radicals": {"with s-like spin": {"all_electron_a_in_HSE06_MHz": 640, "VASP's_error_percent": {"HSE06": -1, "r²SCAN": -5, "PBEsol": 0}}, "with pure p spin": {"all_electron_a_in_HSE06_MHz": -118, "VASP's_error_percent": {"HSE06": 4, "r²SCAN": 11, "PBEsol": -4}}, "VASP's_error_in_b_in_HSE06_percent": 0}}}, "about_the_shells": "No symmetry was imposed on the runs. The approximate point group has those of the crystal's operations that keep the nearby atoms within 0.07 Å (0.2 Å in a flexible network, if its bonds match), and the main spins and their couplings within 15%, in HSE06 or on a mesh if one was run. Spins and tensors are averaged over it, since the supercell and its k-point often have less symmetry than the defect. Where they split like nuclei by more than that, the group found is too low. A shell is the nuclei of one element that lie about as far from the defect's middle and whose principal values match within about 5% of the largest, by symmetry or by chance. Its values are their mean, and its place, neighbours and axis are those of one of them. Only the defect's own atoms, those with the most spin and the most strongly coupled are given, and none that lies nearly as close to the defect's image in the next cell. The values are for one frozen structure, whose spin can be gathered on fewer atoms than ESR finds. A real centre that hops or tunnels between like distortions shows their average, and one on another of the host's sites may differ.", "approximate_point_group": "Cs", "shells": [{"nucleus": "⁴³Ca", "count": 1, "role": "the defect's own", "place_Å": "-0.76 -0.44 1.25", "from_the_nearest_atom_with_the_most_spin_Å": 2.19, "neighbours": "5 N at 2.18 to 2.89 Å", "spin_on_each_atom": {"HSE06": 0.049, "DD-PBE0": 0.049, "r²SCAN": 0.048, "PBEsol": 0.046, "PBEsol on the mesh": 0.046}, "spin_in_its_sphere_in_HSE06": {"s": 0.006, "p": 0.014, "d": 0.033}, "isotropic_a_MHz": {"HSE06": -20.9, "DD-PBE0": -20.4, "r²SCAN": -14.2, "PBEsol": 0.48, "PBEsol on the mesh": -2.83}, "axial_b_MHz": {"HSE06": -8.44, "DD-PBE0": -8.46, "r²SCAN": -8.51, "PBEsol": -8.52, "PBEsol on the mesh": -8.23}, "principal_values_in_HSE06_MHz": [-37.8, -12.6, -12.4], "axis_of_b_in_HSE06": "0.86 0.50 -0.11", "quadrupole_coupling_eQVzz/h_MHz": {"HSE06": -3.13, "DD-PBE0": -3.13, "r²SCAN": -2.91, "PBEsol": -2.69, "PBEsol on the mesh": -2.61}, "η_in_HSE06": 0.64}, {"nucleus": "²⁵Mg", "count": 1, "role": "the defect's own", "place_Å": "0.76 0.44 -1.25", "from_the_nearest_atom_with_the_most_spin_Å": 2.08, "neighbours": "4 N at 2.00 to 2.08 Å", "spin_on_each_atom": {"HSE06": 0.0, "DD-PBE0": 0.0, "r²SCAN": -0.001, "PBEsol": 0.002, "PBEsol on the mesh": 0.002}, "spin_in_its_sphere_in_HSE06": {"s": -0.001, "p": -0.001, "d": 0.001}, "isotropic_a_MHz": {"HSE06": 3.19, "DD-PBE0": 3.17, "r²SCAN": 3.15, "PBEsol": 2.62, "PBEsol on the mesh": 2.65}, "axial_b_MHz": {"HSE06": -0.37, "DD-PBE0": -0.37, "r²SCAN": -0.3, "PBEsol": -0.26, "PBEsol on the mesh": -0.27}, "principal_values_in_HSE06_MHz": [3.61, 3.52, 2.45], "axis_of_b_in_HSE06": "0.32 0.18 0.93", "quadrupole_coupling_eQVzz/h_MHz": {"HSE06": 11.4, "DD-PBE0": 11.4, "r²SCAN": 11.1, "PBEsol": 9.73, "PBEsol on the mesh": 9.79}, "η_in_HSE06": 0.18}, {"nucleus": "¹⁴N", "count": 1, "role": "the one with the most spin in HSE06", "place_Å": "1.10 0.63 0.79", "neighbours": "2 Al at 1.86 Å, 1 Mg at 2.08 Å and 1 Ca at 2.19 Å", "spin_on_each_atom": {"HSE06": 0.777, "DD-PBE0": 0.774, "r²SCAN": 0.725, "PBEsol": 0.591, "PBEsol on the mesh": 0.597}, "spin_in_its_sphere_in_HSE06": {"s": 0.018, "p": 0.506}, "isotropic_a_MHz": {"HSE06": 21.3, "DD-PBE0": 20.7, "r²SCAN": 41.5, "PBEsol": 15.0, "PBEsol on the mesh": 15.2}, "core's_part_of_a_in_HSE06_MHz": -36.1, "axial_b_MHz": {"HSE06": 36.4, "DD-PBE0": 36.3, "r²SCAN": 34.8, "PBEsol": 27.5, "PBEsol on the mesh": 27.7}, "principal_values_in_HSE06_MHz": [94.1, -15.3, -14.9], "axis_of_b_in_HSE06": "0.78 0.45 -0.43", "quadrupole_coupling_eQVzz/h_MHz": {"HSE06": 5.6, "DD-PBE0": 5.59, "r²SCAN": 5.17, "PBEsol": 4.01, "PBEsol on the mesh": 4.07}, "η_in_HSE06": 0.19}, {"nucleus": "²⁷Al", "count": 2, "place_Å": "2.40 -0.52 1.45", "from_the_nearest_atom_with_the_most_spin_Å": 1.86, "neighbours": "4 N at 1.86 to 1.89 Å", "spin_on_each_atom": {"HSE06": -0.002, "DD-PBE0": -0.002, "r²SCAN": -0.004, "PBEsol": 0.0, "PBEsol on the mesh": 0.0}, "spin_in_its_sphere_in_HSE06": {"s": -0.003, "p": -0.006, "d": 0.004}, "isotropic_a_MHz": {"HSE06": -29.2, "DD-PBE0": -29.1, "r²SCAN": -28.6, "PBEsol": -21.4, "PBEsol on the mesh": -21.6}, "axial_b_MHz": {"HSE06": 0.99, "DD-PBE0": 0.99, "r²SCAN": 0.69, "PBEsol": 0.7, "PBEsol on the mesh": 0.7}, "principal_values_in_HSE06_MHz": [-30.6, -29.8, -27.2], "axis_of_b_in_HSE06": "-0.61 0.70 -0.37", "quadrupole_coupling_eQVzz/h_MHz": {"HSE06": -4.13, "DD-PBE0": -4.12, "r²SCAN": -3.86, "PBEsol": -3.77, "PBEsol on the mesh": -3.73}, "η_in_HSE06": 0.76}, {"nucleus": "¹⁴N", "count": 2, "place_Å": "2.31 3.16 0.81", "from_the_nearest_atom_with_the_most_spin_Å": 2.8, "neighbours": "4 Al at 1.86 to 1.91 Å", "spin_on_each_atom": {"HSE06": 0.046, "DD-PBE0": 0.047, "r²SCAN": 0.051, "PBEsol": 0.056, "PBEsol on the mesh": 0.055}, "spin_in_its_sphere_in_HSE06": {"s": 0.002, "p": 0.035}, "isotropic_a_MHz": {"HSE06": 4.04, "DD-PBE0": 3.97, "r²SCAN": 4.78, "PBEsol": 2.22, "PBEsol on the mesh": 2.48}, "core's_part_of_a_in_HSE06_MHz": -2.57, "axial_b_MHz": {"HSE06": 2.75, "DD-PBE0": 2.77, "r²SCAN": 3.0, "PBEsol": 3.06, "PBEsol on the mesh": 2.97}, "principal_values_in_HSE06_MHz": [9.55, 1.3, 1.28], "axis_of_b_in_HSE06": "0.43 0.90 0.02", "quadrupole_coupling_eQVzz/h_MHz": {"HSE06": 0.13, "DD-PBE0": 0.13, "r²SCAN": 0.12, "PBEsol": 0.11, "PBEsol on the mesh": 0.13}, "η_in_HSE06": 0.43}, {"nucleus": "²⁷Al", "count": 2, "caution": "Some of these results are doubtful; see the notes after them.", "place_Å": "2.30 4.93 1.41", "from_the_nearest_atom_with_the_most_spin_Å": 4.5, "neighbours": "4 N at 1.87 to 1.90 Å", "spin_on_each_atom": {"HSE06": 0.004, "DD-PBE0": 0.004, "r²SCAN": 0.005, "PBEsol": 0.005, "PBEsol on the mesh": 0.005}, "spin_in_its_sphere_in_HSE06": {"p": 0.003, "d": 0.001}, "isotropic_a_MHz": {"HSE06": 3.41, "DD-PBE0": 3.55, "r²SCAN": 3.29, "PBEsol": 0.92, "PBEsol on the mesh": 3.23}, "axial_b_MHz": {"HSE06": 1.43, "DD-PBE0": 1.45, "r²SCAN": 1.54, "PBEsol": 1.63, "PBEsol on the mesh": 1.58}, "principal_values_in_HSE06_MHz": [6.28, 1.99, 1.97], "axis_of_b_in_HSE06": "-0.01 0.95 0.32", "quadrupole_coupling_eQVzz/h_MHz": {"HSE06": 2.36, "DD-PBE0": 2.36, "r²SCAN": 2.29, "PBEsol": 2.24, "PBEsol on the mesh": 2.28}, "η_in_HSE06": 0.88, "notes_on_the_results": {"caution": ["Between the one k-point and the mesh, PBEsol differs by over a third in this shell's largest hyperfine coupling, so every method is rough there."]}}, {"nucleus": "²⁷Al", "count": 1, "place_Å": "3.84 2.21 1.40", "from_the_nearest_atom_with_the_most_spin_Å": 3.22, "neighbours": "4 N at 1.88 to 1.90 Å", "spin_on_each_atom": {"HSE06": -0.002, "DD-PBE0": -0.001, "r²SCAN": -0.001, "PBEsol": 0.0, "PBEsol on the mesh": 0.0}, "isotropic_a_MHz": {"HSE06": 1.19, "DD-PBE0": 1.24, "r²SCAN": 1.12, "PBEsol": 1.3, "PBEsol on the mesh": 0.38}, "axial_b_MHz": {"HSE06": 0.67, "DD-PBE0": 0.68, "r²SCAN": 0.67, "PBEsol": 0.57, "PBEsol on the mesh": 0.61}, "principal_values_in_HSE06_MHz": [2.54, 0.57, 0.46], "axis_of_b_in_HSE06": "0.82 0.47 0.33", "quadrupole_coupling_eQVzz/h_MHz": {"HSE06": 2.27, "DD-PBE0": 2.27, "r²SCAN": 2.22, "PBEsol": 2.18, "PBEsol on the mesh": 2.18}, "η_in_HSE06": 0.16}, {"nucleus": "²⁷Al", "count": 2, "place_Å": "2.28 3.11 3.90", "from_the_nearest_atom_with_the_most_spin_Å": 4.15, "neighbours": "4 N at 1.89 Å", "spin_on_each_atom": {"HSE06": 0.0, "DD-PBE0": 0.0, "r²SCAN": 0.0, "PBEsol": 0.0, "PBEsol on the mesh": 0.0}, "isotropic_a_MHz": {"HSE06": 0.51, "DD-PBE0": 0.52, "r²SCAN": 0.54, "PBEsol": 0.53, "PBEsol on the mesh": 0.42}, "axial_b_MHz": {"HSE06": 0.25, "DD-PBE0": 0.25, "r²SCAN": 0.24, "PBEsol": 0.21, "PBEsol on the mesh": 0.23}, "principal_values_in_HSE06_MHz": [1.01, 0.3, 0.21], "axis_of_b_in_HSE06": "0.39 0.53 0.75", "quadrupole_coupling_eQVzz/h_MHz": {"HSE06": 0.92, "DD-PBE0": 0.92, "r²SCAN": 0.94, "PBEsol": 0.95, "PBEsol on the mesh": 0.91}, "η_in_HSE06": 0.2}], "agreement_between_methods": {"about": "Each is against HSE06. The overlap is 1 − Σ|s − s′|/Σ(|s| + |s′|) over all atoms, and is 1 where their spins are the same. The counts and the mean are over the shells above that have a principal value of 5 MHz or more in HSE06, and the mean is of the changes' sizes, in the principal value whose axis lies nearest to that of HSE06's largest. DD-PBE0 has nearly HSE06's share of exact exchange in this host, so their agreement is little test.", "DD-PBE0": {"overlap_of_the_atoms'_spins": 1.0, "shells_with_the_same_sign_of_a": "5 of 5", "same_strongest_shell": true, "mean_change_in_the_largest_principal_value_percent": 1}, "r²SCAN": {"overlap_of_the_atoms'_spins": 0.94, "shells_with_the_same_sign_of_a": "5 of 5", "same_strongest_shell": true, "mean_change_in_the_largest_principal_value_percent": 11}, "PBEsol": {"overlap_of_the_atoms'_spins": 0.81, "shells_with_the_same_sign_of_a": "4 of 5", "same_strongest_shell": true, "mean_change_in_the_largest_principal_value_percent": 31}}, "host_crystal": {"space_group": "P6_3mc", "primitive_cell_Å": ["3.1071 0.0000 0.0000", "-1.5536 2.6908 0.0000", "0.0000 0.0000 4.9789"], "supercell_matrix": [[-4, 0, 0], [1, -2, 2], [2, 5, 0]], "nearest_image_Å": 12.4}, "run_times": ["a rough start in PBEsol or PBEsol+U, an HSE06 relaxation, and the couplings in HSE06 and then in the three other methods, and in PBEsol on a mesh, in VASP (160 atoms): 2,396 s on 16 vCPUs (AMD EPYC)."]}